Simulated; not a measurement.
{"formula": "HfZr3O8", "space_group": "P-1", "property": "shifts of the vibrations at Γ with pressure", "method": {"name": "harmonic modes at Γ, from force constants by perturbation theory in r²SCAN, in cells with 2% less and more volume, with the shape and atoms relaxed", "program": "The DFT code, with our own scripts for the modes and their slopes", "known_error": "In our tests on 14 insulators without moments, half of 62 measured slopes, all under 10 cm⁻¹ per GPa, were met within 0.4, and nine in ten within 1.1."}, "notes": ["A Grüneisen parameter is −d ln ν/d ln V, and a slope is that times the frequency over the bulk modulus, both at zero pressure and 0 K.", "In our tests, two codes' Grüneisen parameters differed by up to 0.15 for lines above 170 cm⁻¹, and mostly by up to 0.4 for those from 90 to 150, and none under 90 was compared. For a line near 90 cm⁻¹ that pressure softens fast, they were −5.9 and −4.4.", "Polar modes are taken at their transverse frequencies.", "The cell's angles change too, so the axes' changes needn't add up to the volume's.", "The values leave out spin–orbit coupling.", "The remaining notes are on the crystal's structure and ground state.", "The gap in r²SCAN is typically 20 to 30% too narrow, by our tests."], "structure": {"cell": {"a": 5.144, "b": 5.322, "c": 10.43, "alpha": 89.94, "beta": 89.92, "gamma": 80.59}, "sites": [["Hf", "2i", 0.2236, 0.2091, 0.2291], ["Zr", "2i", 0.2233, 0.2091, 0.7292], ["Zr", "2i", 0.2245, 0.7098, 0.021], ["Zr", "2i", 0.224, 0.7095, 0.5214], ["O", "2i", 0.0488, 0.9766, 0.8782], ["O", "2i", 0.0497, 0.4786, 0.8709], ["O", "2i", 0.052, 0.9795, 0.3781], ["O", "2i", 0.0527, 0.4774, 0.3706], ["O", "2i", 0.4295, 0.3435, 0.583], ["O", "2i", 0.4305, 0.3447, 0.0842], ["O", "2i", 0.4308, 0.8467, 0.1667], ["O", "2i", 0.4322, 0.8427, 0.6669]], "relaxed_in": "r²SCAN", "starting_structure": "an ordered model of a disordered alloy, made by putting other elements into a structure from the Materials Project or the Crystallography Open Database and relaxing it with the learned potential PET-OMat"}, "values": {"highest_mode_slope_cm-1_per_GPa": 3.5, "highest_mode_gruneisen_parameter": 0.83, "least_gruneisen_parameter_of_modes_from_50_cm-1": null, "modes": [{"frequency_cm-1": 96, "symmetry": "Ag", "allowed_in": "Raman", "gruneisen_parameter": 2.7, "slope_cm-1_per_GPa": 1.4, "kinetic_energy_and_motion": "Hf 61%, Zr 23%, O 15%"}, {"frequency_cm-1": 105, "symmetry": "Ag", "allowed_in": "Raman", "gruneisen_parameter": null, "slope_cm-1_per_GPa": null, "kinetic_energy_and_motion": "O 84%"}, {"frequency_cm-1": 112, "symmetry": "Au", "allowed_in": "infrared", "gruneisen_parameter": 2.9, "slope_cm-1_per_GPa": 1.8, "kinetic_energy_and_motion": "Zr 72%, O 21%"}, {"frequency_cm-1": 115, "symmetry": "Ag", "allowed_in": "Raman", "gruneisen_parameter": null, "slope_cm-1_per_GPa": null, "kinetic_energy_and_motion": "Hf 57%, O 25%, Zr 18%"}, {"frequency_cm-1": 134, "symmetry": "Au", "allowed_in": "infrared", "gruneisen_parameter": 2.2, "slope_cm-1_per_GPa": 1.7, "kinetic_energy_and_motion": "Zr 73%, O 22%"}, {"frequency_cm-1": 146, "symmetry": "Ag", "allowed_in": "Raman", "gruneisen_parameter": 1.9, "slope_cm-1_per_GPa": 1.6, "kinetic_energy_and_motion": "Hf 76%, Zr 21%"}, {"frequency_cm-1": 159, "symmetry": "Au", "allowed_in": "infrared", "gruneisen_parameter": 2.0, "slope_cm-1_per_GPa": 1.8, "kinetic_energy_and_motion": "Zr 57%, Hf 38%"}, {"frequency_cm-1": 166, "symmetry": "Ag", "allowed_in": "Raman", "gruneisen_parameter": 2.2, "slope_cm-1_per_GPa": 2.0, "kinetic_energy_and_motion": "Zr 84%"}, {"frequency_cm-1": 166, "symmetry": "Au", "allowed_in": "infrared", "gruneisen_parameter": 1.6, "slope_cm-1_per_GPa": 1.4, "kinetic_energy_and_motion": "Hf 47%, Zr 39%"}, {"frequency_cm-1": 175, "symmetry": "Ag", "allowed_in": "Raman", "gruneisen_parameter": 2.16, "slope_cm-1_per_GPa": 2.1, "kinetic_energy_and_motion": "Zr 68%, Hf 19%"}, {"frequency_cm-1": 188, "symmetry": "Ag", "allowed_in": "Raman", "gruneisen_parameter": 2.09, "slope_cm-1_per_GPa": 2.2, "kinetic_energy_and_motion": "Zr 74%, O 24%"}, {"frequency_cm-1": 200, "symmetry": "Au", "allowed_in": "infrared", "gruneisen_parameter": 1.36, "slope_cm-1_per_GPa": 1.5, "kinetic_energy_and_motion": "Hf 54%, Zr 27%, O 20%"}, {"frequency_cm-1": 206, "symmetry": "Ag", "allowed_in": "Raman", "gruneisen_parameter": 1.08, "slope_cm-1_per_GPa": 1.2, "kinetic_energy_and_motion": "Zr 85%"}, {"frequency_cm-1": 218, "symmetry": "Au", "allowed_in": "infrared", "gruneisen_parameter": null, "slope_cm-1_per_GPa": null, "kinetic_energy_and_motion": "O 60%, Zr 32%"}, {"frequency_cm-1": 220, "symmetry": "Ag", "allowed_in": "Raman", "gruneisen_parameter": null, "slope_cm-1_per_GPa": null, "kinetic_energy_and_motion": "O 67%, Zr 29%"}, {"frequency_cm-1": 221, "symmetry": "Au", "allowed_in": "infrared", "gruneisen_parameter": 2.53, "slope_cm-1_per_GPa": 3.1, "kinetic_energy_and_motion": "O 86%"}, {"frequency_cm-1": 229, "symmetry": "Ag", "allowed_in": "Raman", "gruneisen_parameter": 1.61, "slope_cm-1_per_GPa": 2.0, "kinetic_energy_and_motion": "Zr 85%"}, {"frequency_cm-1": 238, "symmetry": "Au", "allowed_in": "infrared", "gruneisen_parameter": 1.63, "slope_cm-1_per_GPa": 2.1, "kinetic_energy_and_motion": "Zr 79%, O 17%"}, {"frequency_cm-1": 247, "symmetry": "Au", "allowed_in": "infrared", "gruneisen_parameter": 0.13, "slope_cm-1_per_GPa": 0.2, "kinetic_energy_and_motion": "O 50%, Zr 45%"}, {"frequency_cm-1": 252, "symmetry": "Ag", "allowed_in": "Raman", "gruneisen_parameter": 1.59, "slope_cm-1_per_GPa": 2.2, "kinetic_energy_and_motion": "Zr 75%, O 22%"}, {"frequency_cm-1": 255, "symmetry": "Au", "allowed_in": "infrared", "gruneisen_parameter": 1.89, "slope_cm-1_per_GPa": 2.7, "kinetic_energy_and_motion": "O 62%, Zr 37%"}, {"frequency_cm-1": 263, "symmetry": "Au", "allowed_in": "infrared", "gruneisen_parameter": 0.23, "slope_cm-1_per_GPa": 0.3, "kinetic_energy_and_motion": "Zr 55%, O 27%, Hf 18%"}, {"frequency_cm-1": 285, "symmetry": "Ag", "allowed_in": "Raman", "gruneisen_parameter": 0.62, "slope_cm-1_per_GPa": 1.0, "kinetic_energy_and_motion": "O 58%, Zr 38%"}, {"frequency_cm-1": 291, "symmetry": "Au", "allowed_in": "infrared", "gruneisen_parameter": null, "slope_cm-1_per_GPa": null, "kinetic_energy_and_motion": "O 79%, Zr 18%"}, {"frequency_cm-1": 294, "symmetry": "Ag", "allowed_in": "Raman", "gruneisen_parameter": 0.87, "slope_cm-1_per_GPa": 1.4, "kinetic_energy_and_motion": "Zr 52%, O 46%"}, {"frequency_cm-1": 295, "symmetry": "Au", "allowed_in": "infrared", "gruneisen_parameter": 2.92, "slope_cm-1_per_GPa": 4.8, "kinetic_energy_and_motion": "O 57%, Zr 39%"}, {"frequency_cm-1": 295, "symmetry": "Ag", "allowed_in": "Raman", "gruneisen_parameter": 2.35, "slope_cm-1_per_GPa": 3.8, "kinetic_energy_and_motion": "O 52%, Zr 39%"}, {"frequency_cm-1": 312, "symmetry": "Au", "allowed_in": "infrared", "gruneisen_parameter": 0.78, "slope_cm-1_per_GPa": 1.4, "kinetic_energy_and_motion": "O 81%, Zr 18%; stretches Zr–O"}, {"frequency_cm-1": 314, "symmetry": "Ag", "allowed_in": "Raman", "gruneisen_parameter": 1.74, "slope_cm-1_per_GPa": 3.0, "kinetic_energy_and_motion": "Zr 55%, O 39%"}, {"frequency_cm-1": 326, "symmetry": "Ag", "allowed_in": "Raman", "gruneisen_parameter": null, "slope_cm-1_per_GPa": null, "kinetic_energy_and_motion": "O 95%"}, {"frequency_cm-1": 329, "symmetry": "Au", "allowed_in": "infrared", "gruneisen_parameter": 0.92, "slope_cm-1_per_GPa": 1.7, "kinetic_energy_and_motion": "O 84%; stretches Zr–O"}, {"frequency_cm-1": 331, "symmetry": "Ag", "allowed_in": "Raman", "gruneisen_parameter": 1.44, "slope_cm-1_per_GPa": 2.6, "kinetic_energy_and_motion": "O 62%, Zr 31%"}, {"frequency_cm-1": 337, "symmetry": "Au", "allowed_in": "infrared", "gruneisen_parameter": 2.42, "slope_cm-1_per_GPa": 4.5, "kinetic_energy_and_motion": "O 79%, Zr 18%; stretches Zr–O"}, {"frequency_cm-1": 339, "symmetry": "Ag", "allowed_in": "Raman", "gruneisen_parameter": 2.73, "slope_cm-1_per_GPa": 5.1, "kinetic_energy_and_motion": "O 71%, Zr 28%; stretches Zr–O"}, {"frequency_cm-1": 340, "symmetry": "Ag", "allowed_in": "Raman", "gruneisen_parameter": 1.44, "slope_cm-1_per_GPa": 2.7, "kinetic_energy_and_motion": "O 66%, Zr 34%"}, {"frequency_cm-1": 343, "symmetry": "Au", "allowed_in": "infrared", "gruneisen_parameter": 2.22, "slope_cm-1_per_GPa": 4.2, "kinetic_energy_and_motion": "O 70%, Zr 29%; stretches Zr–O"}, {"frequency_cm-1": 345, "symmetry": "Au", "allowed_in": "infrared", "gruneisen_parameter": 2.58, "slope_cm-1_per_GPa": 4.9, "kinetic_energy_and_motion": "O 82%, Zr 17%; stretches Zr–O"}, {"frequency_cm-1": 372, "symmetry": "Ag", "allowed_in": "Raman", "gruneisen_parameter": 0.89, "slope_cm-1_per_GPa": 1.8, "kinetic_energy_and_motion": "O 75%, Zr 23%; stretches Zr–O"}, {"frequency_cm-1": 377, "symmetry": "Ag", "allowed_in": "Raman", "gruneisen_parameter": 1.61, "slope_cm-1_per_GPa": 3.4, "kinetic_energy_and_motion": "O 91%; stretches Zr–O"}, {"frequency_cm-1": 381, "symmetry": "Au", "allowed_in": "infrared", "gruneisen_parameter": 1.86, "slope_cm-1_per_GPa": 3.9, "kinetic_energy_and_motion": "O 94%"}, {"frequency_cm-1": 383, "symmetry": "Ag", "allowed_in": "Raman", "gruneisen_parameter": 1.48, "slope_cm-1_per_GPa": 3.1, "kinetic_energy_and_motion": "O 98%"}, {"frequency_cm-1": 396, "symmetry": "Au", "allowed_in": "infrared", "gruneisen_parameter": 1.3, "slope_cm-1_per_GPa": 2.9, "kinetic_energy_and_motion": "O 88%; stretches Zr–O and Hf–O"}, {"frequency_cm-1": 400, "symmetry": "Au", "allowed_in": "infrared", "gruneisen_parameter": 1.59, "slope_cm-1_per_GPa": 3.5, "kinetic_energy_and_motion": "O 65%, Zr 33%; stretches Zr–O"}, {"frequency_cm-1": 460, "symmetry": "Ag", "allowed_in": "Raman", "gruneisen_parameter": 1.34, "slope_cm-1_per_GPa": 3.4, "kinetic_energy_and_motion": "O 97%; stretches Zr–O"}, {"frequency_cm-1": 466, "symmetry": "Au", "allowed_in": "infrared", "gruneisen_parameter": 1.09, "slope_cm-1_per_GPa": 2.8, "kinetic_energy_and_motion": "O 97%; stretches Zr–O"}, {"frequency_cm-1": 468, "symmetry": "Ag", "allowed_in": "Raman", "gruneisen_parameter": 0.73, "slope_cm-1_per_GPa": 1.9, "kinetic_energy_and_motion": "O 98%; stretches Zr–O"}, {"frequency_cm-1": 474, "symmetry": "Ag", "allowed_in": "Raman", "gruneisen_parameter": null, "slope_cm-1_per_GPa": null, "kinetic_energy_and_motion": "O 99%; stretches Zr–O"}, {"frequency_cm-1": 474, "symmetry": "Au", "allowed_in": "infrared", "gruneisen_parameter": 0.73, "slope_cm-1_per_GPa": 1.9, "kinetic_energy_and_motion": "O 98%; stretches Zr–O"}, {"frequency_cm-1": 482, "symmetry": "Au", "allowed_in": "infrared", "gruneisen_parameter": null, "slope_cm-1_per_GPa": null, "kinetic_energy_and_motion": "O 98%; stretches Zr–O"}, {"frequency_cm-1": 490, "symmetry": "Au", "allowed_in": "infrared", "gruneisen_parameter": 1.15, "slope_cm-1_per_GPa": 3.1, "kinetic_energy_and_motion": "O 97%; stretches Zr–O"}, {"frequency_cm-1": 497, "symmetry": "Ag", "allowed_in": "Raman", "gruneisen_parameter": null, "slope_cm-1_per_GPa": null, "kinetic_energy_and_motion": "O 99%"}, {"frequency_cm-1": 503, "symmetry": "Ag", "allowed_in": "Raman", "gruneisen_parameter": null, "slope_cm-1_per_GPa": null, "kinetic_energy_and_motion": "O 98%; stretches Zr–O"}, {"frequency_cm-1": 504, "symmetry": "Au", "allowed_in": "infrared", "gruneisen_parameter": null, "slope_cm-1_per_GPa": null, "kinetic_energy_and_motion": "O 98%"}, {"frequency_cm-1": 537, "symmetry": "Ag", "allowed_in": "Raman", "gruneisen_parameter": 1.16, "slope_cm-1_per_GPa": 3.5, "kinetic_energy_and_motion": "O 99%; stretches Zr–O"}, {"frequency_cm-1": 540, "symmetry": "Ag", "allowed_in": "Raman", "gruneisen_parameter": 1.0, "slope_cm-1_per_GPa": 3.0, "kinetic_energy_and_motion": "O 99%; stretches Zr–O"}, {"frequency_cm-1": 543, "symmetry": "Au", "allowed_in": "infrared", "gruneisen_parameter": 1.01, "slope_cm-1_per_GPa": 3.0, "kinetic_energy_and_motion": "O 99%"}, {"frequency_cm-1": 551, "symmetry": "Ag", "allowed_in": "Raman", "gruneisen_parameter": 1.1, "slope_cm-1_per_GPa": 3.4, "kinetic_energy_and_motion": "O 100%; stretches Zr–O"}, {"frequency_cm-1": 573, "symmetry": "Au", "allowed_in": "infrared", "gruneisen_parameter": 1.44, "slope_cm-1_per_GPa": 4.6, "kinetic_energy_and_motion": "O 99%; stretches Zr–O"}, {"frequency_cm-1": 576, "symmetry": "Ag", "allowed_in": "Raman", "gruneisen_parameter": 1.71, "slope_cm-1_per_GPa": 5.5, "kinetic_energy_and_motion": "O 99%; stretches Zr–O"}, {"frequency_cm-1": 580, "symmetry": "Au", "allowed_in": "infrared", "gruneisen_parameter": 1.65, "slope_cm-1_per_GPa": 5.3, "kinetic_energy_and_motion": "O 99%; stretches Zr–O"}, {"frequency_cm-1": 609, "symmetry": "Ag", "allowed_in": "Raman", "gruneisen_parameter": 1.39, "slope_cm-1_per_GPa": 4.7, "kinetic_energy_and_motion": "O 100%; stretches Zr–O"}, {"frequency_cm-1": 635, "symmetry": "Ag", "allowed_in": "Raman", "gruneisen_parameter": 1.01, "slope_cm-1_per_GPa": 3.5, "kinetic_energy_and_motion": "O 98%; stretches Zr–O"}, {"frequency_cm-1": 641, "symmetry": "Au", "allowed_in": "infrared", "gruneisen_parameter": 1.15, "slope_cm-1_per_GPa": 4.1, "kinetic_energy_and_motion": "O 100%; stretches Zr–O"}, {"frequency_cm-1": 712, "symmetry": "Au", "allowed_in": "infrared", "gruneisen_parameter": 1.14, "slope_cm-1_per_GPa": 4.5, "kinetic_energy_and_motion": "O 99%; stretches Zr–O"}, {"frequency_cm-1": 713, "symmetry": "Ag", "allowed_in": "Raman", "gruneisen_parameter": 1.14, "slope_cm-1_per_GPa": 4.5, "kinetic_energy_and_motion": "O 99%; stretches Zr–O"}, {"frequency_cm-1": 717, "symmetry": "Au", "allowed_in": "infrared", "gruneisen_parameter": 1.08, "slope_cm-1_per_GPa": 4.3, "kinetic_energy_and_motion": "O 99%; stretches Zr–O"}, {"frequency_cm-1": 746, "symmetry": "Ag", "allowed_in": "Raman", "gruneisen_parameter": null, "slope_cm-1_per_GPa": null, "kinetic_energy_and_motion": "O 92%; stretches Zr–O"}, {"frequency_cm-1": 754, "symmetry": "Ag", "allowed_in": "Raman", "gruneisen_parameter": null, "slope_cm-1_per_GPa": null, "kinetic_energy_and_motion": "O 99%; stretches Zr–O"}, {"frequency_cm-1": 756, "symmetry": "Au", "allowed_in": "infrared", "gruneisen_parameter": 0.83, "slope_cm-1_per_GPa": 3.5, "kinetic_energy_and_motion": "O 89%; stretches Zr–O"}], "bulk_modulus_GPa": 180, "percent_change_of_axes_for_1_percent_of_volume": {"a": 0.42, "b": 0.57, "c": 0.05}}, "ground_state": {"method": "r²SCAN", "program": "dft", "energy_above_hull_meV_per_atom": 0, "magnetic_order": "none"}, "notes_on_the_results": {"notes": ["The lines at 105, 115, 218, 220, 291, 326, 474, 482, 497, 503, 504, 746 and 754 cm⁻¹ move too unevenly on the two sides to have a single slope. Squeezing and stretching give Grüneisen parameters of 10.83 and −1.52 at 105 cm⁻¹; 2.88 and 1.28 at 115 cm⁻¹; 3.24 and 1.47 at 218 cm⁻¹; 2.20 and 0.59 at 220 cm⁻¹; 1.06 and 0.39 at 291 cm⁻¹; 1.71 and 0.62 at 326 cm⁻¹; −0.02 and 0.54 at 474 cm⁻¹; 0.31 and 0.80 at 482 cm⁻¹; 0.12 and 0.63 at 497 cm⁻¹; 0.39 and 0.69 at 503 cm⁻¹; 0.37 and 0.67 at 504 cm⁻¹; 0.58 and 0.98 at 746 cm⁻¹; 0.50 and 0.95 at 754 cm⁻¹. Any other figure for such a line is the mean of the two sides', and counts as no value.", "A separate calculation of its harmonic spectrum, by frozen waves, found no imaginary mode at its own wavevectors."]}, "run_times": {"this_property": ["r²SCAN relaxation in a fixed cell, 11 runs (24 atoms, 147 k-points): from 31 s (4 steps) to 94 s (6 steps) on 16 vCPUs, summing to 9.9 min.", "r²SCAN DFPT Γ-point phonons with their ground state, 3 runs (24 atoms, 40 k-points): 59 to 81 s each on 16 vCPUs (AMD EPYC), summing to 3.4 min.", "Together these used 3.6 vCPU-hours."]}}